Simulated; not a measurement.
{"material": "KTa₀.₅Nb₀.₅O₃/CaHfO₃ on LaGa₀.₂₅Sc₀.₇₅O₃(001)", "family": "junctions of perovskite oxides", "design": {"substrate": "LaGa0.25Sc0.75O3", "face": "001", "first": "KTa0.5Nb0.5O3", "second": "CaHfO3"}, "junction": "KTa₀.₅Nb₀.₅O₃/CaHfO₃ on LaGa₀.₂₅Sc₀.₇₅O₃(001)", "structure": "perovskite", "substrate": "LaGa₀.₂₅Sc₀.₇₅O₃", "face": "(001)", "method": {"program": "dft", "version": "0.2.0 for most permittivities and relaxations of superlattices", "settings": "PAW at 520 eV. Each layer is relaxed in r²SCAN as a strained bulk crystal. Its band edges are those of a dielectric-dependent hybrid, which is PBE0 with its share of exact exchange set once to the inverse of the layer's electronic permittivity in r²SCAN. r²SCAN adds the shifts from a finer k-mesh and from spin–orbit coupling. The potentials at the atoms of an r²SCAN superlattice line up the two layers, whose middles are held while the interfaces relax, and the barriers are the mean of its two interfaces'."}, "check_against_measurements": {"summary": "The barrier for holes was compared with five measured junctions (Schafranek et al., 2011; Treske et al., 2015; Baniecki et al., 2017; Kim et al., 2019; Hoffmann et al., 2026), which are too few for a verdict. Two of the five are photoemission values that their authors think 0.3 and 0.4 eV too small, and two more junctions were left out since laboratories disagree. Its mean error was 0.58 eV in a value, more than the measured values' mean size of 0.34 eV, and 0.43 eV in a change between two junctions, which beats predicting no change (0.73 eV) only through one of the five. Two barriers calculated as 1.1 eV were measured as 0.16 and 0.30 eV, and one calculated as −0.54 eV as 0.15 eV. HSE06, which hadn't been chosen beforehand, did better on the same five, with 0.37 eV in a value and 0.16 eV in a change. The barrier for electrons did worse than predicting no change, with a mean error of 1.2 eV on six junctions, whose values were derived from valence offsets and gaps, or from tunnelling fits that their authors call underestimates (Kim et al., 2017 and 2019; Cho et al., 2021). Alloys and the gaps are unchecked.", "properties": {"barrier for holes": {"bar": "missed, with too few cases, an error in a change of 0.43 eV, against a bar of 0.35 and 0.73 for predicting no change, and an error in a value of 0.58 eV, against a bar of 0.17", "least_change_taken_as_resolved": "0.75 eV"}}, "failed": {"barrier for electrons": "an error in a change of 0.83 eV, against a bar of 0.13 and 0.27 for predicting no change"}}, "warnings": "An alloy is one small ordered cell, the interfaces are undoped, and the atoms don't vibrate. Whether a layer could be grown, or would relax its strain, separate or take another structure, is untested. Each bulk layer keeps a centre of inversion, so a ferroelectric is calculated unpolarised. The superlattice's free planes can polarise. In five junctions with a titanate, barring their moves in the plane changed the r²SCAN line-up by up to 0.05 eV. Relaxed in the DFT code's r²SCAN, eleven alloys' lattice constants lay from 0.1% below to 0.8% above the interpolated ones, so an alloy's strains can be out by that much. Two B cations in equal amounts are in rock-salt order, whose gap may be far from a random alloy's. The layers share an AO plane at one interface and a BO₂ plane at the other, and the barriers are the mean of the two. Those planes leave no charge even where the cations' valences differ, so any electron gas is left out.", "definitions": "The barrier for electrons is the second layer's conduction edge less the first's, and that for holes is the first's valence edge less the second's. Of the four methods, the last is the result, and the only one that the check against measurements speaks of. The substrate only sets the lattice in the plane. Strain is positive under tension, against a lattice that in an alloy is interpolated linearly between calculated ones.", "barriers_from_the_first_layer_into_the_second_eV": {"r²SCAN": {"electrons": 2.638, "holes": 0.079}, "HSE06": {"electrons": 2.806, "holes": 0.105}, "dielectric-dependent hybrid": {"electrons": 2.965, "holes": 0.436}, "that hybrid with spin–orbit coupling": {"electrons": 3.011, "holes": 0.403}}, "calculated_alignment": "straddling (type I)", "layers": [{"material": "KTa₀.₅Nb₀.₅O₃", "is_an_ordered_model_of_an_alloy": true, "strains_along_the_cell_vectors_in_the_plane_percent": [0.53, 0.53], "principal_strains_in_the_plane_percent": [0.53, 0.53], "strain_along_the_growth_percent": -0.19, "mean_bonds_A": {"Ta–O": 2.001, "Nb–O": 2.004}, "mean_B_O_B_angles_degrees": {"in the plane": 180.0, "across the plane": 180.0}, "electronic_permittivity_r2scan": 5.33, "share_of_exact_exchange": 0.188, "orbitals_of_the_edges_r2scan": {"valence": {"O 2p": 1.0}, "conduction": {"Ta 5d": 0.422, "Nb 4d": 0.573}}, "gap_eV": {"r²SCAN": 2.206, "HSE06": 3.119, "dielectric-dependent hybrid": 3.333, "that hybrid with spin–orbit coupling": 3.253}, "structure_before_relaxing_A": {"symbols": ["O", "O", "O", "O", "O", "O", "O", "O", "O", "O", "O", "O", "Ta", "Nb", "Nb", "Ta", "K", "K", "K", "K"], "cell": [[5.677, 0.0, 0.0], [0.0, 5.677, 0.0], [0.0, 0.0, 7.960652]], "positions": [[1.277325, 1.561175, -0.199018], [4.115825, 1.277325, 0.199018], [1.561175, 4.399675, -0.199018], [4.399675, 4.115825, 0.199018], [0.283848, 0.0, 1.990163], [2.554652, 2.8385, 1.990163], [1.277325, 1.561175, 4.179344], [4.115825, 1.277325, 3.781308], [1.561175, 4.399675, 4.179344], [4.399675, 4.115825, 3.781308], [-0.283848, 0.0, 5.970489], [3.122348, 2.8385, 5.970489], [0.0, 0.0, 0.0], [2.8385, 2.8385, 0.0], [0.0, 0.0, 3.980326], [2.8385, 2.8385, 3.980326], [2.8385, 0.0, 1.990163], [0.0, 2.8385, 1.990163], [2.8385, 0.0, 5.970489], [0.0, 2.8385, 5.970489]]}, "structure_after_relaxing_A": {"symbols": ["O", "O", "O", "O", "O", "O", "O", "O", "O", "O", "O", "O", "Ta", "Nb", "Nb", "Ta", "K", "K", "K", "K"], "cell": [[5.677, 0.0, 0.0], [0.0, 5.677, 0.0], [2e-06, 0.0, 7.971096]], "positions": [[1.41758, 1.417552, 7.971078], [4.259445, 1.417571, 1.8e-05], [1.417557, 4.259429, 7.971078], [4.259422, 4.259448, 1.8e-05], [1.9e-05, -1.3e-05, 1.992302], [2.838482, 2.838487, 1.993246], [1.420946, 1.420929, 3.985566], [4.256079, 1.420948, 3.98553], [1.420922, 4.256052, 3.985566], [4.256056, 4.256071, 3.98553], [5.676983, 1.3e-05, 5.978794], [2.83852, 2.838513, 5.97785], [-0.0, 0.0, 0.0], [2.8385, 2.8385, -0.0], [1e-06, 0.0, 3.985548], [2.838501, 2.8385, 3.985548], [2.838487, -1.7e-05, 1.992778], [1.4e-05, 2.838483, 1.99277], [2.838515, 1.7e-05, 5.978318], [-1.2e-05, 2.838517, 5.978326]]}}, {"material": "CaHfO₃", "is_an_ordered_model_of_an_alloy": false, "strains_along_the_cell_vectors_in_the_plane_percent": [0.64, 0.64], "principal_strains_in_the_plane_percent": [0.64, 0.64], "strain_along_the_growth_percent": -0.38, "mean_bonds_A": {"Hf–O": 2.086}, "mean_B_O_B_angles_degrees": {"in the plane": 147.9, "across the plane": 145.2}, "electronic_permittivity_r2scan": 4.08, "share_of_exact_exchange": 0.245, "orbitals_of_the_edges_r2scan": {"valence": {"O 2p": 0.985, "Hf 5p": 0.007, "Hf 4f": 0.008}, "conduction": {"O 2p": 0.032, "Hf 5d": 0.967}}, "gap_eV": {"r²SCAN": 4.924, "HSE06": 6.029, "dielectric-dependent hybrid": 6.734, "that hybrid with spin–orbit coupling": 6.667}, "structure_before_relaxing_A": {"symbols": ["O", "O", "O", "O", "O", "O", "O", "O", "O", "O", "O", "O", "Hf", "Hf", "Hf", "Hf", "Ca", "Ca", "Ca", "Ca"], "cell": [[5.677, 0.0, 0.0], [0.0, 5.677, 0.0], [0.0, 0.0, 7.94661]], "positions": [[1.277325, 1.561175, -0.19868], [4.115825, 1.277325, 0.19868], [1.561175, 4.399675, -0.19868], [4.399675, 4.115825, 0.19868], [0.283829, 0.0, 1.986653], [2.554671, 2.8385, 1.986653], [1.277325, 1.561175, 4.171985], [4.115825, 1.277325, 3.774625], [1.561175, 4.399675, 4.171985], [4.399675, 4.115825, 3.774625], [-0.283829, 0.0, 5.959958], [3.122329, 2.8385, 5.959958], [0.0, 0.0, 0.0], [2.8385, 2.8385, 0.0], [0.0, 0.0, 3.973305], [2.8385, 2.8385, 3.973305], [2.8385, 0.0, 1.986653], [0.0, 2.8385, 1.986653], [2.8385, 0.0, 5.959958], [0.0, 2.8385, 5.959958]]}, "structure_after_relaxing_A": {"symbols": ["O", "O", "O", "O", "O", "O", "O", "O", "O", "O", "O", "O", "Hf", "Hf", "Hf", "Hf", "Ca", "Ca", "Ca", "Ca"], "cell": [[5.677, 0.0, 0.0], [0.0, 5.677, 0.0], [0.0, 0.0, 7.946331]], "positions": [[1.145596, 1.691918, 7.516006], [3.984096, 1.146582, 0.430325], [1.692904, 4.530418, 7.516006], [4.531404, 3.985082, 0.430325], [0.585546, 0.211635, 1.986583], [2.252954, 3.050135, 1.986583], [1.145596, 1.691918, 4.403491], [3.984096, 1.146582, 3.54284], [1.692904, 4.530418, 4.403491], [4.531404, 3.985082, 3.54284], [5.091454, -0.211635, 5.959748], [3.424046, 2.626865, 5.959748], [-0.0, 0.0, 0.0], [2.8385, 2.8385, 0.0], [0.0, 0.0, 3.973166], [2.8385, 2.8385, 3.973166], [2.896749, -0.252876, 1.986583], [-0.058249, 2.585624, 1.986583], [2.780251, 0.252876, 5.959748], [0.058249, 3.091376, 5.959748]]}}], "superlattice": {"thicknesses_A": {"CaHfO₃": 21.9, "KTa₀.₅Nb₀.₅O₃": 25.9}, "atoms_held": [1, 3, 6, 8, 11, 14, 17, 20, 23, 26, 29, 31, 34, 36, 39, 42, 45, 48, 51, 53, 56, 59, 63, 66, 70, 73, 76, 79, 82, 85, 89, 92, 95, 98, 102, 105, 108, 111, 115, 118], "structure_before_relaxing_A": {"symbols": ["O", "O", "O", "O", "O", "O", "O", "O", "O", "O", "O", "O", "O", "O", "O", "O", "O", "O", "O", "O", "O", "O", "O", "O", "O", "O", "O", "O", "O", "O", "O", "O", "O", "Hf", "Hf", "Hf", "Hf", "Hf", "Hf", "Hf", "Hf", "Hf", "Hf", "Hf", "Ca", "Ca", "Ca", "Ca", "Ca", "Ca", "Ca", "Ca", "Ca", "Ca", "Ca", "O", "O", "O", "O", "O", "O", "O", "O", "O", "O", "O", "O", "O", "O", "O", "O", "O", "O", "O", "O", "O", "O", "O", "O", "O", "O", "O", "O", "O", "O", "O", "O", "O", "O", "O", "O", "O", "O", "O", "Ta", "Ta", "Ta", "Nb", "Nb", "Nb", "Nb", "Nb", "Nb", "Nb", "Ta", "Ta", "Ta", "K", "K", "K", "K", "K", "K", "K", "K", "K", "K", "K", "K", "K"], "cell": [[5.677, 0.0, 0.0], [0.0, 5.677, 0.0], [6e-06, 0.0, 47.758472]], "positions": [[1.145602, 1.691918, 47.328147], [1.145596, 1.691918, 7.516006], [1.145596, 1.691918, 15.462337], [3.984096, 1.146582, 8.376656], [3.984096, 1.146582, 16.322987], [1.69291, 4.530418, 47.328147], [1.692904, 4.530418, 7.516006], [1.692904, 4.530418, 15.462337], [4.531404, 3.985082, 8.376656], [4.531404, 3.985082, 16.322987], [0.585546, 0.211635, 1.986583], [0.585546, 0.211635, 9.932914], [0.585546, 0.211635, 17.879245], [2.252954, 3.050135, 1.986583], [2.252954, 3.050135, 9.932914], [2.252954, 3.050135, 17.879245], [1.145596, 1.691918, 4.403491], [1.145596, 1.691918, 12.349822], [1.145596, 1.691918, 20.296153], [3.984096, 1.146582, 3.54284], [3.984096, 1.146582, 11.489171], [3.984096, 1.146582, 19.435502], [1.692904, 4.530418, 4.403491], [1.692904, 4.530418, 12.349822], [1.692904, 4.530418, 20.296153], [4.531404, 3.985082, 3.54284], [4.531404, 3.985082, 11.489171], [4.531404, 3.985082, 19.435502], [5.091454, 5.465365, 5.959748], [5.091454, 5.465365, 13.906079], [3.424046, 2.626865, 5.959748], [3.424046, 2.626865, 13.906079], [3.424046, 2.626865, 21.85241], [-0.0, -0.0, -0.0], [5.677, -0.0, 7.946331], [5.677, -0.0, 15.892662], [2.8385, 2.8385, 7.946331], [2.8385, 2.8385, 15.892662], [-0.0, -0.0, 3.973166], [5.677, -0.0, 11.919497], [5.677, -0.0, 19.865828], [2.8385, 2.8385, 3.973166], [2.8385, 2.8385, 11.919497], [2.8385, 2.8385, 19.865828], [2.896749, 5.424124, 1.986583], [2.896749, 5.424124, 9.932914], [2.896749, 5.424124, 17.879245], [5.618751, 2.585624, 1.986583], [5.618751, 2.585624, 9.932914], [5.618751, 2.585624, 17.879245], [2.780251, 0.252876, 5.959748], [2.780251, 0.252876, 13.906079], [0.058249, 3.091376, 5.959748], [0.058249, 3.091376, 13.906079], [0.058249, 3.091376, 21.85241], [1.417579, 1.417552, 23.845166], [1.417581, 1.417552, 31.816262], [1.417583, 1.417552, 39.787358], [4.259446, 1.417571, 23.845202], [4.259448, 1.417571, 31.816298], [4.25945, 1.417571, 39.787394], [4.259445, 1.417571, 1.8e-05], [1.417556, 4.259429, 23.845166], [1.417558, 4.259429, 31.816262], [1.41756, 4.259429, 39.787358], [4.259423, 4.259448, 23.845202], [4.259425, 4.259448, 31.816298], [4.259427, 4.259448, 39.787394], [4.259422, 4.259448, 1.8e-05], [2e-05, 5.676987, 25.837486], [2.2e-05, 5.676987, 33.808582], [2.4e-05, 5.676987, 41.779678], [2.838483, 2.838487, 25.83843], [2.838485, 2.838487, 33.809526], [2.838487, 2.838487, 41.780622], [1.420947, 1.420929, 27.83075], [1.420949, 1.420929, 35.801846], [1.420951, 1.420929, 43.772942], [4.25608, 1.420948, 27.830714], [4.256082, 1.420948, 35.80181], [4.256084, 1.420948, 43.772906], [1.420923, 4.256052, 27.83075], [1.420925, 4.256052, 35.801846], [1.420927, 4.256052, 43.772942], [4.256057, 4.256071, 27.830714], [4.256059, 4.256071, 35.80181], [4.256061, 4.256071, 43.772906], [5.676982, 1.3e-05, 21.852882], [5.676984, 1.3e-05, 29.823978], [5.676986, 1.3e-05, 37.795074], [5.676988, 1.3e-05, 45.76617], [2.838521, 2.838513, 29.823034], [2.838523, 2.838513, 37.79413], [2.838525, 2.838513, 45.765226], [5.677001, -0.0, 23.845184], [5.677003, -0.0, 31.81628], [5.677005, -0.0, 39.787376], [2.838501, 2.8385, 23.845184], [2.838503, 2.8385, 31.81628], [2.838505, 2.8385, 39.787376], [2.8385, 2.8385, 0.0], [5.677002, -0.0, 27.830732], [5.677004, -0.0, 35.801828], [6e-06, -0.0, 43.772924], [2.838502, 2.8385, 27.830732], [2.838504, 2.8385, 35.801828], [2.838506, 2.8385, 43.772924], [2.838488, 5.676983, 25.837962], [2.83849, 5.676983, 33.809058], [2.838492, 5.676983, 41.780154], [1.5e-05, 2.838483, 25.837954], [1.7e-05, 2.838483, 33.80905], [1.9e-05, 2.838483, 41.780146], [2.838514, 1.7e-05, 21.852406], [2.838516, 1.7e-05, 29.823502], [2.838518, 1.7e-05, 37.794598], [2.83852, 1.7e-05, 45.765694], [5.676989, 2.838517, 29.82351], [5.676991, 2.838517, 37.794606], [5.676993, 2.838517, 45.765702]]}, "structure_after_relaxing_A": {"symbols": ["O", "O", "O", "O", "O", "O", "O", "O", "O", "O", "O", "O", "O", "O", "O", "O", "O", "O", "O", "O", "O", "O", "O", "O", "O", "O", "O", "O", "O", "O", "O", "O", "O", "Hf", "Hf", "Hf", "Hf", "Hf", "Hf", "Hf", "Hf", "Hf", "Hf", "Hf", "Ca", "Ca", "Ca", "Ca", "Ca", "Ca", "Ca", "Ca", "Ca", "Ca", "Ca", "O", "O", "O", "O", "O", "O", "O", "O", "O", "O", "O", "O", "O", "O", "O", "O", "O", "O", "O", "O", "O", "O", "O", "O", "O", "O", "O", "O", "O", "O", "O", "O", "O", "O", "O", "O", "O", "O", "O", "Ta", "Ta", "Ta", "Nb", "Nb", "Nb", "Nb", "Nb", "Nb", "Nb", "Ta", "Ta", "Ta", "K", "K", "K", "K", "K", "K", "K", "K", "K", "K", "K", "K", "K"], "cell": [[5.677, 0.0, 0.0], [0.0, 5.677, 0.0], [6e-06, 0.0, 47.758472]], "positions": [[1.252184, 1.677952, 47.660498], [1.145596, 1.691918, 7.516006], [1.144454, 1.684048, 15.434388], [3.984096, 1.146582, 8.376656], [3.958148, 1.134236, 16.305932], [1.667751, 4.462566, 47.675534], [1.692904, 4.530418, 7.516006], [1.67746, 4.527311, 15.47265], [4.531404, 3.985082, 8.376656], [4.519196, 3.991333, 16.353486], [0.508362, 0.195569, 2.012209], [0.585546, 0.211635, 9.932914], [0.553088, 0.258421, 17.873317], [2.347625, 2.992028, 1.984905], [2.252954, 3.050135, 9.932914], [2.257614, 3.002199, 17.862594], [1.142873, 1.680838, 4.401894], [1.145596, 1.691918, 12.349822], [1.003363, 1.798956, 20.255731], [3.944494, 1.100152, 3.562518], [3.984096, 1.146582, 11.489171], [3.964878, 1.187987, 19.440928], [1.692935, 4.517378, 4.380245], [1.692904, 4.530418, 12.349822], [1.613793, 4.508923, 20.056567], [4.562244, 3.939989, 3.56469], [4.531404, 3.985082, 11.489171], [4.463847, 4.024684, 19.578906], [5.080736, 5.454404, 5.968493], [5.091454, 5.465365, 13.906079], [3.431484, 2.616986, 5.963998], [3.424046, 2.626865, 13.906079], [3.197275, 2.829151, 21.932168], [0.005208, -0.036126, 0.029731], [5.677, 0.0, 7.946331], [5.659751, 0.015897, 15.888173], [2.8385, 2.8385, 7.946331], [2.831258, 2.835626, 15.884794], [5.652976, -0.003864, 3.991609], [5.677, 0.0, 11.919497], [5.681718, 0.030157, 19.836059], [2.855078, 2.828927, 3.991436], [2.8385, 2.8385, 11.919497], [2.750562, 2.817963, 19.842505], [2.840569, 5.440693, 1.944277], [2.896749, 5.424124, 9.932914], [2.861495, 5.421073, 17.900935], [5.63392, 2.607816, 1.946772], [5.618751, 2.585624, 9.932914], [5.586185, 2.631628, 17.953943], [2.771374, 0.247845, 5.951207], [2.780251, 0.252876, 13.906079], [0.062173, 3.087989, 5.955908], [0.058249, 3.091376, 13.906079], [-0.055404, 3.114146, 21.837294], [1.376866, 1.439708, 23.71181], [1.417581, 1.417552, 31.816262], [1.422413, 1.455216, 39.777512], [4.273103, 1.409352, 23.936097], [4.259448, 1.417571, 31.816298], [4.256866, 1.455136, 39.789603], [4.063266, 1.328114, 0.369565], [1.394466, 4.19639, 23.721361], [1.417558, 4.259429, 31.816262], [1.420047, 4.292866, 39.780596], [4.263026, 4.237775, 23.979642], [4.259425, 4.259448, 31.816298], [4.261455, 4.293078, 39.793268], [4.390834, 4.09132, 0.390094], [0.086111, 5.652546, 25.846278], [2.2e-05, 5.676987, 33.808582], [0.021986, 5.695982, 41.766038], [2.784412, 2.8033, 25.849793], [2.838485, 2.838487, 33.809526], [2.817468, 2.844817, 41.783108], [1.424036, 1.395375, 27.860531], [1.420949, 1.420929, 35.801846], [1.420635, 1.420001, 43.804318], [4.273309, 1.394562, 27.813946], [4.256082, 1.420948, 35.80181], [4.258311, 1.424038, 43.72859], [1.434176, 4.231947, 27.857623], [1.420925, 4.256052, 35.801846], [1.432363, 4.246053, 43.80313], [4.255761, 4.23245, 27.812654], [4.256059, 4.256071, 35.80181], [4.250295, 4.251803, 43.725524], [5.466721, -0.171102, 21.94712], [5.671655, -0.011707, 29.82563], [5.676986, 1.3e-05, 37.795074], [5.571038, 0.001826, 45.719347], [2.854143, 2.821016, 29.824984], [2.838523, 2.838513, 37.79413], [2.961125, 2.842071, 45.789183], [5.665739, 0.127245, 23.854653], [5.677003, 0.0, 31.81628], [2.9e-05, -0.088221, 39.795321], [2.865212, 2.959122, 23.846857], [2.838503, 2.8385, 31.81628], [2.835367, 2.747754, 39.779801], [2.764803, 2.820303, 0.003267], [5.690998, 0.113254, 27.83824], [5.677004, 0.0, 35.801828], [-0.009855, 0.128863, 43.784164], [2.842636, 2.94677, 27.834403], [2.838504, 2.8385, 35.801828], [2.84503, 2.956815, 43.753765], [2.844, 5.731573, 25.863266], [2.83849, 5.676983, 33.809058], [2.835024, 5.687106, 41.76971], [0.014451, 2.896005, 25.869661], [1.7e-05, 2.838483, 33.80905], [0.002668, 2.855928, 41.770427], [2.827904, 0.095739, 21.888506], [2.844885, 0.023309, 29.837661], [2.838518, 1.7e-05, 37.794598], [2.83377, 0.062924, 45.715724], [5.67902, 2.866942, 29.836861], [5.676991, 2.838517, 37.794606], [5.668757, 2.908155, 45.715795]]}}, "run_times": ["r²SCAN relaxation of a strained layer in the DFT code, 4 runs (20 atoms): 43 to 186 s each on 16 vCPUs (Intel Xeon).", "r²SCAN bands and permittivity of a strained layer in the DFT code, 2 runs (20 atoms): 50 to 105 s each on 16 vCPUs (Intel Xeon).", "r²SCAN, HSE06, dielectric-dependent hybrid and spin–orbit levels of a strained layer in the DFT code, 2 runs (20 atoms): 93 to 250 s each on 16 vCPUs (Intel Xeon).", "r²SCAN relaxation of the superlattice (120 atoms): 503 s on 16 vCPUs (Intel Xeon)."]}